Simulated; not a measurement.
{"formula": "CaNiIn2", "space_group": "Cmcm", "property": "Raman spectrum", "method": {"name": "harmonic modes at Γ, from force constants by perturbation theory in r²SCAN", "program": "The DFT code, with our own scripts for the modes and their symmetries", "known_error": "In our tests on 8 metals, half of 23 measured Raman lines were met within 2.1%, but three were 13 to 15% off."}, "notes": ["The lines' areas aren't calculated.", "The k-points can move a metal's low modes far: in our tests a denser mesh raised one by half in one metal, and made a large imaginary one real in another."], "caution": "Some of these results are doubtful; see the notes after them.", "values": {"lines_allowed_by_symmetry": 12, "strongest_line_cm-1": null, "strongest_line_percent_of_area": null, "strongest_line_efficiency_1e-9_per_cm_per_sr": null, "total_efficiency_1e-9_per_cm_per_sr": null, "lines": [{"frequency_cm-1": 92, "symmetry": "B3g", "kinetic_energy_and_motion": "In 91%"}, {"frequency_cm-1": 102, "symmetry": "Ag", "kinetic_energy_and_motion": "In 65%, Ca 21%"}, {"frequency_cm-1": 104, "symmetry": "B1g", "kinetic_energy_and_motion": "In 67%, Ni 32%"}, {"frequency_cm-1": 109, "symmetry": "B3g", "kinetic_energy_and_motion": "In 87%"}, {"frequency_cm-1": 127, "symmetry": "B2g", "kinetic_energy_and_motion": "In 100%"}, {"frequency_cm-1": 128, "symmetry": "Ag", "kinetic_energy_and_motion": "Ni 59%, In 41%"}, {"frequency_cm-1": 145, "symmetry": "B1g", "kinetic_energy_and_motion": "Ca 76%, Ni 19%"}, {"frequency_cm-1": 152, "symmetry": "Ag", "kinetic_energy_and_motion": "In 72%"}, {"frequency_cm-1": 172, "symmetry": "B3g", "kinetic_energy_and_motion": "Ca 63%, Ni 24%"}, {"frequency_cm-1": 177, "symmetry": "B1g", "kinetic_energy_and_motion": "Ni 48%, In 29%, Ca 23%"}, {"frequency_cm-1": 188, "symmetry": "B3g", "kinetic_energy_and_motion": "Ni 62%, Ca 29%"}, {"frequency_cm-1": 190, "symmetry": "Ag", "kinetic_energy_and_motion": "Ca 66%, In 22%"}], "optical_modes_by_where_symmetry_allows_them": {"Raman": "4Ag + 3B1g + B2g + 4B3g", "infrared": "3B1u + 3B2u + 2B3u", "neither Raman nor infrared": "Au"}}, "structure": {"cell": {"a": 4.315, "b": 10.465, "c": 7.549}, "sites": [["Ca", "4c", 0, 0.0599, 0.25], ["Ni", "4c", 0, 0.7817, 0.25], ["In", "8f", 0, 0.3484, 0.0528]], "relaxed_in": "r²SCAN", "starting_structure": "a calculated one from the Materials Project"}, "ground_state": {"method": "r²SCAN", "program": "dft", "energy_above_hull_meV_per_atom": 2, "magnetic_order": "none"}, "notes_on_the_results": {"notes": ["In r²SCAN the crystal has no gap, so any laser would be in resonance.", "A separate calculation of its harmonic spectrum, by frozen waves, found no imaginary mode at its own wavevectors."]}, "run_times": {"this_property": ["r²SCAN DFPT Γ-point phonons with their ground state (8 atoms, 540 k-points): 8.9 min on 16 vCPUs (AMD EPYC)."]}}